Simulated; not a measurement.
{"formula": "BaPrMn2O6", "space_group": "P4/mmm", "property": "band gap", "method": {"name": "HSE06, without phonons or spin–orbit coupling", "program": "our DFT code", "known_error": "In our tests HSE06 and r²SCAN disagreed on which magnets are half-metals, as on Co₂MnSi and Co₂FeSi, and we have no test of one spin's gap against measurement."}, "notes": ["HSE06 exaggerates a metal's splitting of the spins, and can make a half-metal of one that really has no such gap, or no moments.", "The calculation keeps the crystal's symmetry, so it could miss a gap that needs orbitals or charges to order, or atoms to pair.", "The remaining notes are on the crystal's structure and ground state.", "Pr is calculated as trivalent, with its 4f electrons held in the core, so their moment and levels are left out. Its PAW file is pslibrary's, regenerated with an added f projector that was set by agreement with VASP.", "r²SCAN+U can choose the wrong magnetic order, or give one to a crystal that really has none."], "caution": "The crystal's structure or ground state is in some doubt; see the notes after the results.", "values": {"band_gap_eV": 0.0, "gap_of_one_spin_eV": 3.88, "sizes_of_the_largest_moments_within_atomic_spheres_μB": {"Mn": 3.14}}, "structure": {"cell": {"a": 3.903, "c": 7.797}, "sites": [["Ba", "1a", 0, 0, 0], ["Pr", "1b", 0, 0, 0.5], ["Mn", "2h", 0.5, 0.5, 0.2528], ["O", "1c", 0.5, 0.5, 0], ["O", "1d", 0.5, 0.5, 0.5], ["O", "4i", 0, 0.5, 0.2712]], "relaxed_in": "r²SCAN+U (U = 1.7 eV on Mn)", "starting_structure": "a calculated one from the Materials Project"}, "ground_state": {"method": "r²SCAN+U", "program": "our DFT code", "energy_above_hull_meV_per_atom": 1, "band_gap_eV": 0.0, "magnetic_order_without_4f_moments": "ferromagnetic"}, "notes_on_the_results": {"notes": ["It is a half-metal in HSE06: the minority spin has a gap of 3.88 eV, with the Fermi level about 1.6 eV above the gap's lower edge.", "In r²SCAN+U it is a half-metal too.", "The remaining notes are on the crystal's structure and ground state.", "The Mn ions lie on a symmetry axis and, by a rough count from the net moment, may have their d level partly filled, and no run started from a Jahn–Teller distortion that alternates from ion to ion. So r²SCAN+U could have missed a gap that needs such a distortion, or an order of the orbitals or charges.", "The crystal comes out as a metal with its U, which suits insulators: a U favours moments, and an order of charges or orbitals that would open a gap can be missed."]}, "run_times": {"this_property": ["Our DFT code, HSE06 single point with band energies, 2 runs (10 atoms, 128 k-points, bands at 6 k-points, spin-polarised): 3.2 to 3.4 min each on 16 vCPUs (AMD EPYC).", "Our DFT code, PBEsol+U single point, 6 runs (10 atoms, 18 k-points, spin-polarised): 5 to 8 s each on 4 vCPUs (AMD EPYC), summing to 39 s.", "Our DFT code, PBEsol+U search for the lowest filling of the orbitals (10 atoms, 18 k-points, spin-polarised, light settings): 32 s on 4 vCPUs (AMD EPYC).", "Together these used 1.8 vCPU-hours."]}}